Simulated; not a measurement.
{"property": "core-level binding energies and their shifts (XPS)", "surface": "bare Ir(111)", "species": "What this step leaves on the surface.", "step": "Dissociative adsorption, on bare Ir(111): W(CO)₆ dissociates at its bond to CO", "equation": "W(CO)₆ → W(CO)₅* + CO*", "notation": "A star marks what is bound to the surface. CO is carbonyl.", "molecules": ["W(CO)₆, hexacarbonyltungsten"], "structure_from": "r²SCAN+rVV10 in our DFT code relaxed it, after a search with a learned potential. In that functional the step's energy is -4.11 eV, where a negative one is downhill. That doesn't show that the step occurs, and the product may have lower forms.", "series": ["Core levels after a step on several surfaces: W(CO)₆ dissociates at its bond to CO, changing the surface", "Core levels after a step on bare Ir(111): M(CO)₆ dissociates at its bond to CO, changing the central atom M", "Core levels after a step on bare Ir(111): WL₆ dissociates at its bond to L, changing the ligand L", "Core levels after a step on bare Ir(111): W(CO)₆ loses one CO after another, the first as it arrives from the gas, changing the number of ligands already lost"], "slab": "The slab was cut from the bulk crystal, with 4 atomic layers. The lowest 2 are held at the bulk's places. Here its cell has 64 Ir, W, 6 C and 6 O in all, on 1.02 nm², which makes 0.98 of the added species per nm².", "definition": "A binding energy is the energy that takes one electron out of that atom's core shell, with the other electrons relaxed and the nuclei held, as in the main line of an X-ray photoelectron spectrum (XPS). It counts from the Fermi level. For a shift from a gas, the clean face's work function is added. A shift is this line less the other, so that a positive one is a higher binding energy. Its initial-state part is the change in the depth of the shell's Kohn–Sham level without a hole, and its final-state part is the rest, which is negative where the hole is better screened. Satellites, multiplets and vibrations are left out.", "method": "Plane-wave PAW DFT in VASP 6.6.1, in r²SCAN, RPBE and PBEsol, all on that one structure, with a cutoff of 450 eV, real-space projectors, Gaussian smearing of 0.15 eV, a shifted 3×3 mesh, and the Coulomb kernel cut off across the vacuum. The PAW files are Ir, W_sv_GW, C and O. Each energy is the difference of two self-consistent total energies, with and without the hole (ΔSCF). The hole is spherical and has no spin, and the rest of the core is frozen. The runs have no spin. The electron goes to the Fermi level. Our own classical correction, for a charge and its mirror image with the calculated dipole, takes out the repulsion of the hole's periodic images. Charges are Bader's, from critic2, and count the hole's own. They're only a rough guide to a shift, since a hole makes its atom's basin swell, and the border between two atoms of one element moves easily. So a species' gain of Bader electrons overstates what the hole draws from the slab, most of all where its atom is bonded to the surface. A bond here is a distance within about 0.4 Å of the sum of two covalent radii.", "scale": "The calculation gives only differences, so each functional is made to match one measured line of each element, which no shift depends on: W 4f7/2 at 31.4 eV from the Fermi level in tungsten (as given by the X-Ray Data Booklet); C 1s at 290.84 eV in CH4 gas (as given by Wang and Chong, 2025); O 1s at 539.9 eV in H2O gas (as given by Ozaki et al., 2016); Ir 4f7/2 at 60.8 eV from the Fermi level in iridium (as given by the X-Ray Data Booklet).", "known_errors": "Our lab check was on faces of metals, clean and with atoms or small molecules. r²SCAN missed 19 measured shifts of the substrate's own top atoms by 0.07 eV on average, or 20% of their mean size (RPBE by 0.06 eV and PBEsol by 0.06 eV), and by 0.1 at most, and had the right sign in 15 of the 15 of 0.2 eV or more. It missed 34 binding energies by 0.20 eV on average, or 0.05% (RPBE by 0.26 eV and PBEsol by 0.27 eV), and by 0.7 at most. In a change of those from one species or surface to another it missed by 0.29 eV, or 23% of the changes' mean size. That met our own marks. It had no case like this one, with such a species on this sort of substrate, so these values' errors may be larger. A transition metal's own line in a compound is less sure: r²SCAN missed 6 measured shifts of Ti, Cr, Fe and Co between gases by 0.45 eV on average, or 18% (HSE06 by 0.30 eV). The scale of W is set in a metallic crystal, and carries over to other materials less well. On such scales r²SCAN's binding energies of gases were off from measurements by -0.1 to +0.1 eV for Sn, -1.2 to -0.3 eV for Ti, -1.1 to -0.3 eV for Cr, +0.3 to +0.4 eV for Fe and +0.2 to +0.9 eV for Co (at most 0.3%), and no other element was tested. A distance between such a line and another element's has that error too, and shifts between like compounds should be surer. On the molecules by which we chose the PAW files, r²SCAN's shifts differed on average from those of all-electron PySCF, whose whole core relaxes, by 0.07 eV for W (1%; 4 molecules; 0.03 eV in the final-state part alone), 0.05 eV for C (1%; 10 molecules; 0.03 eV in the final-state part alone) and 0.03 eV for O (2%; 8 molecules; 0.05 eV in the final-state part alone). No all-electron calculation has tested the frozen core of Ir. In tests on Al, Cu or Ru, a line moved by 0.02 eV on average and 0.07 at most with the holes twice as far apart, at the same coverage (6 holes, in PBEsol); by 0.01 eV on average and 0.02 at most with a finer k-mesh (6 holes, in PBEsol); by 0.04 eV on average and 0.14 at most with a cutoff of 600 eV and exact projectors (6 holes, in r²SCAN). At the top of a tall species the holes' distance moved one by 0.11 eV. No thicker slab of a metal was tested. No shift of a surface species from a free molecule was checked against measurements, and such a one also has the error of the face's vacuum level. The lines are for this coverage, and include the field of the species in the other cells. In three PBEsol tests outside metals, a quarter of the coverage moved a line by 0.14 to 0.37 eV, or 14 to 27% of the species' change to the vacuum level. A line also depends on its structure: bonds 0.02 Å shorter moved one molecule's Hf 4f by 0.22 eV.", "doubts_on_the_structure": ["Each line's atom is described by its bonds in the structure that was used."], "substrate": {"about": "Its own lines are of a hole in a supercell of 64 atoms of the bulk crystal, at the slab's calculated lattice. The scales' crystals have lattices of their own, so even a pure metal's line can differ a little from the one that sets its scale.", "binding_energy_eV": {"Ir 4f7/2": {"r²SCAN": 60.81, "RPBE": 60.81, "PBEsol": 60.81}}, "clean_face's_work_function_eV": {"r²SCAN": 5.56, "RPBE": 5.35, "PBEsol": 5.64}, "work_function_with_the_species_in_r²SCAN_eV": 5.82}, "lines": [{"line": "W 4f7/2", "atom": "W1", "which_is": "W in C5O5W, bonded to 5 C, and to 3 Ir of the surface", "atoms_like_it_with_itself": 1, "bond_lengths_ang": {"C": [2.02, 2.03, 2.03, 2.19, 2.19], "surface Ir": [2.63, 2.77, 2.77]}, "height_over_the_clean_face's_outermost_heavy_atom_ang": 2.3, "binding_energy_eV": {"r²SCAN": 30.96, "RPBE": 30.99, "PBEsol": 30.95}, "in_r²SCAN": {"bader_charge_without_and_with_the_hole_e": [1.5, 1.13], "species'_gain_of_bader_electrons_with_the_hole": 1.02, "correction_for_the_hole's_images_already_included_eV": -0.01}}, {"line": "C 1s", "atom": "C2", "which_is": "C in CO, bonded to O, and to Ir of the surface", "atoms_like_it_with_itself": 1, "bond_lengths_ang": {"O": [1.15], "surface Ir": [1.84]}, "height_over_the_clean_face's_outermost_heavy_atom_ang": 2.0, "binding_energy_eV": {"r²SCAN": 286.12, "RPBE": 285.93, "PBEsol": 286.14}, "in_r²SCAN": {"bader_charge_without_and_with_the_hole_e": [1.0, 0.3], "species'_gain_of_bader_electrons_with_the_hole": 1.13, "correction_for_the_hole's_images_already_included_eV": 0.0}}, {"line": "O 1s", "atom": "O3", "which_is": "O in C5O5W, bonded to C", "atoms_like_it_with_itself": 2, "bond_lengths_ang": {"C": [1.17]}, "height_over_the_clean_face's_outermost_heavy_atom_ang": 2.9, "binding_energy_eV": {"r²SCAN": 530.83, "RPBE": 530.82, "PBEsol": 530.92}, "in_r²SCAN": {"bader_charge_without_and_with_the_hole_e": [-1.13, -0.73], "species'_gain_of_bader_electrons_with_the_hole": 0.85, "correction_for_the_hole's_images_already_included_eV": -0.01}}, {"line": "O 1s", "atom": "O4", "which_is": "O in C5O5W, bonded to C", "atoms_like_it_with_itself": 3, "bond_lengths_ang": {"C": [1.14]}, "height_over_the_clean_face's_outermost_heavy_atom_ang": 3.6, "binding_energy_eV": {"r²SCAN": 532.11, "RPBE": 532.06, "PBEsol": 532.13}, "in_r²SCAN": {"bader_charge_without_and_with_the_hole_e": [-1.12, -0.72], "species'_gain_of_bader_electrons_with_the_hole": 0.86, "range_of_the_like_atoms'_initial-state_shifts_from_this_one_eV": [-0.12, 0.0], "correction_for_the_hole's_images_already_included_eV": -0.02}}, {"line": "C 1s", "atom": "C5", "which_is": "C in C5O5W, bonded to O and W, and to Ir of the surface", "atoms_like_it_with_itself": 2, "bond_lengths_ang": {"O": [1.17], "W": [2.19], "surface Ir": [2.02]}, "height_over_the_clean_face's_outermost_heavy_atom_ang": 2.2, "binding_energy_eV": {"r²SCAN": 285.47, "RPBE": 285.38, "PBEsol": 285.58}, "in_r²SCAN": {"bader_charge_without_and_with_the_hole_e": [0.76, 0.09], "species'_gain_of_bader_electrons_with_the_hole": 1.02, "correction_for_the_hole's_images_already_included_eV": 0.0}}, {"line": "C 1s", "atom": "C6", "which_is": "C in C5O5W, bonded to O and W", "atoms_like_it_with_itself": 3, "bond_lengths_ang": {"O": [1.14], "W": [2.03]}, "height_over_the_clean_face's_outermost_heavy_atom_ang": 3.1, "binding_energy_eV": {"r²SCAN": 285.66, "RPBE": 285.5, "PBEsol": 285.7}, "in_r²SCAN": {"bader_charge_without_and_with_the_hole_e": [0.88, 0.23], "species'_gain_of_bader_electrons_with_the_hole": 0.91, "range_of_the_like_atoms'_initial-state_shifts_from_this_one_eV": [-0.12, 0.0], "correction_for_the_hole's_images_already_included_eV": -0.01}}, {"line": "O 1s", "atom": "O7", "which_is": "O in CO, bonded to C", "atoms_like_it_with_itself": 1, "bond_lengths_ang": {"C": [1.15]}, "height_over_the_clean_face's_outermost_heavy_atom_ang": 3.2, "binding_energy_eV": {"r²SCAN": 532.06, "RPBE": 532.01, "PBEsol": 532.1}, "in_r²SCAN": {"bader_charge_without_and_with_the_hole_e": [-1.11, -0.69], "species'_gain_of_bader_electrons_with_the_hole": 0.98, "correction_for_the_hole's_images_already_included_eV": -0.01}}, {"line": "Ir 4f7/2", "atom": "Ir8", "which_is": "surface Ir bonded to 9 Ir, and to C and W of the species", "atoms_like_it_with_itself": 2, "bond_lengths_ang": {"Ir": "2.70 to 2.87", "species C": [2.02], "species W": [2.77]}, "height_over_the_clean_face's_outermost_heavy_atom_ang": 0.2, "binding_energy_eV": {"r²SCAN": 60.61, "RPBE": 60.61, "PBEsol": 60.6}, "shifts": [{"from": "the substrate's own line", "eV": {"r²SCAN": -0.2, "RPBE": -0.2, "PBEsol": -0.21}, "initial-state_part_in_r²SCAN_eV": -0.38, "final-state_part_in_r²SCAN_eV": 0.18}], "in_r²SCAN": {"bader_charge_without_and_with_the_hole_e": [-0.05, -0.19], "correction_for_the_hole's_images_already_included_eV": 0.0}}, {"line": "Ir 4f7/2", "atom": "Ir9", "which_is": "surface Ir bonded to 9 Ir, and to C of the species", "atoms_like_it_with_itself": 1, "bond_lengths_ang": {"Ir": "2.70 to 2.84", "species C": [1.84]}, "height_over_the_clean_face's_outermost_heavy_atom_ang": 0.2, "binding_energy_eV": {"r²SCAN": 61.05, "RPBE": 61.01, "PBEsol": 60.99}, "shifts": [{"from": "the substrate's own line", "eV": {"r²SCAN": 0.24, "RPBE": 0.2, "PBEsol": 0.18}, "initial-state_part_in_r²SCAN_eV": -0.1, "final-state_part_in_r²SCAN_eV": 0.34}], "in_r²SCAN": {"bader_charge_without_and_with_the_hole_e": [0.1, -0.06], "correction_for_the_hole's_images_already_included_eV": 0.0}}, {"line": "Ir 4f7/2", "atom": "Ir10", "which_is": "surface Ir bonded to 9 Ir, and to W of the species", "atoms_like_it_with_itself": 1, "bond_lengths_ang": {"Ir": "2.65 to 2.82", "species W": [2.63]}, "height_over_the_clean_face's_outermost_heavy_atom_ang": 0.0, "binding_energy_eV": {"r²SCAN": 60.42, "RPBE": 60.42, "PBEsol": 60.43}, "shifts": [{"from": "the substrate's own line", "eV": {"r²SCAN": -0.39, "RPBE": -0.38, "PBEsol": -0.38}, "initial-state_part_in_r²SCAN_eV": -0.42, "final-state_part_in_r²SCAN_eV": 0.03}], "in_r²SCAN": {"bader_charge_without_and_with_the_hole_e": [-0.24, -0.38], "correction_for_the_hole's_images_already_included_eV": 0.0}}], "agreement_of_the_functionals": {"shifts_whose_sign_they_agree_on": 3, "shifts_whose_sign_they_disagree_on": 0, "their_mean_span": "0.03 eV, or 10% of the shifts' mean size"}, "clean_face's_top_atoms'_binding_energies_in_r²SCAN_eV": ["Ir bonded to 9 Ir, 0.0 Å deep: 60.34", "Ir bonded to 12 Ir, 2.2 Å deep: 60.96"], "structure": {"about": "In Å, with z along the outward normal. The atoms with lines are numbered, and the rest of the species and the slab's nearest atoms follow.", "cell_ang": [[10.844, 0.0, 0.0], [-5.422, 9.391, 0.0], [0.0, 0.0, 22.0]], "atoms": ["W1 0.00 0.00 0.00", "C2 0.01 -3.84 -0.28", "O3 2.58 -1.82 0.55", "O4 2.04 2.06 1.29", "C5 -1.76 -1.30 -0.11", "C6 1.33 1.31 0.80", "O7 0.01 -4.02 0.85", "Ir8 1.41 -1.15 -2.10", "Ir9 0.01 -3.55 -2.09", "Ir10 0.01 1.29 -2.30", "O -2.56 -1.84 0.55", "C 1.77 -1.29 -0.12", "C -1.34 1.30 0.80", "O -2.06 2.04 1.29", "C 0.01 -0.92 1.80", "O 0.02 -1.48 2.80", "Ir -1.40 -1.15 -2.10", "Ir -1.34 3.57 -2.32", "Ir 1.36 3.57 -2.32", "Ir -1.35 1.99 -4.50", "Ir 1.36 1.99 -4.50", "Ir 1.38 -5.86 -2.32", "Ir 4.10 -1.14 -2.32", "Ir -1.37 -5.86 -2.32", "Ir 0.00 -0.34 -4.47", "Ir 2.75 -3.50 -2.32", "Ir -2.73 1.23 -2.32", "Ir 2.74 1.23 -2.32", "Ir -2.74 -3.50 -2.32", "Ir 1.34 -2.68 -4.44", "Ir 2.69 -0.36 -4.46", "Ir 0.00 -5.03 -4.48", "Ir -1.33 -2.68 -4.44", "Ir 6.76 -1.14 -2.32"]}, "run_times": ["the ground state of a slab in VASP, in PBEsol and then RPBE and then r²SCAN (77 atoms): 5,313 s on 16 vCPUs (Intel Xeon).", "a core hole of a slab in VASP, in PBEsol and then RPBE and then r²SCAN, 10 runs (77 atoms): 1,604 to 3,551 s each on 16 vCPUs (AMD EPYC, Intel Xeon)."]}